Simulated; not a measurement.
{"defect": "a vacancy of O", "passivant": "Cl", "place": "7.3 Å into the bixbyite In₂O₃ from interface 1, bixbyite In₂O₃(001) under amorphous Al₂O₃", "stack": "amorphous Al₂O₃ on bixbyite In₂O₃(001)", "series": ["the passivants of one O vacancy (at O53, a vacancy of O) in a stack of amorphous Al₂O₃ on bixbyite In₂O₃(001), by the passivant", "Cl at the O vacancy of bixbyite In₂O₃ in a stack of amorphous Al₂O₃ on bixbyite In₂O₃(001), by its depth at interface 1, bixbyite In₂O₃(001) under amorphous Al₂O₃"], "model": "The clean cell has 230 atoms and is 10.2 × 10.2 Å in the plane. It repeats 15 Å of bixbyite In₂O₃ and 12 Å of amorphous Al₂O₃, with no vacuum. The periodic stack has 15 Å of bixbyite In₂O₃(001), at its own lattice, and 12 Å of amorphous Al₂O₃, with two abrupt interfaces and no hydrogen. The glass was melted and quenched between the crystal's faces, with springs to keep the crystal whole, on the learned potential NEP89, and then annealed on the learned potential PET-MAD, while a restraint kept the layers from polarising along the normal. This one was chosen from 8 that r²SCAN relaxed, by their energies, gaps, built-in fields and odd coordinations. r²SCAN aged it by keeping whichever of 140 local disturbances lowered it, and relaxed its atoms and its period. It is one model of many possible local structures. The disorder of so small a cell leaves a built-in field of about 0.5 V/nm in the film, in HSE06, which shifts its levels with depth.", "method": "Plane-wave PAW DFT in our DFT code, with waves that fade out about a cutoff of 510 eV and end at 561, the one k-point (¼, ¼, ¼) and 0.01 eV of Gaussian smearing. The meta-GGA r²SCAN and the screened hybrid HSE06 each relaxed all the atoms, at a fixed lattice. The learned potential PET-MAD, which knows no charge, relaxed 46 starts of the bare defect and 46 with the passivant, and proposed their forms. Rough neutral single points, and then the relaxed states' orbitals, suggested which charges could be stable with the Fermi level between about -0.2 and 2.9 eV on HSE06's scale below. No charge past ±4 was tried, nor past ±2 in a cell that differs from the clean one only by an O atom or an added H. r²SCAN relaxed the likeliest forms, and any that were built by rule, with the charge +2, +1 or 0 when bare and +3, +2, +1 or 0 with the passivant. In each charge that the bare defect or the passivated one held, it also relaxed any new form among the lowest two that another learned potential found from those forms and 32 or more distortions. For the bare and the passivated defect that search had two rounds, whose starts and forms are counted together, repeats included. The second had more and other distortions, and handed up to twice as many forms to r²SCAN. HSE06 relaxed the lowest of them, and further starts. Each charge's lowest state was then solved again with a free spin and a search for lower electronic states. A charge counts only if it stays at the defect, and its periodic images are removed by this study's own solution of Komsa and Pasquarello's model for layered dielectrics. The single points are only of the charges that HSE06 holds. So small a cell can't show a shallow level. A layer's band edges are calculated apart, in the same functional on a k-mesh, and lined up by the potential at its inner atoms. They are the bulk material's, and lack a thin layer's confinement, though a monolayer's are those of the lone sheet. A crystal's have r²SCAN's shift from spin–orbit coupling, which nothing else has, and a glass's lie in the tails of its bands. No energy has vibrations or temperature.", "known_errors": "Against 10 measured activation energies of H₂'s reaction with dangling bonds and of the H's loss, with zero-point terms, HSE06 was 0.35 eV off on average (16% of their size). That missed our marks, but beat predicting no change between like cases. The others' mean misses were: HISS 0.36 eV (17%), r²SCAN 0.39 eV (18%). At the Si and Ge of a channel, its barriers counted from H₂ in the gas were on average 0.33 eV too low (21%), and its energies to free an H atom 0.48 eV too high (18%). Some of the measured barriers count from H₂ dissolved in the oxide, which could move that first error by 0.1 eV (6%) either way. Those are all in Si, SiGe, SiC or SiO₂, and no other material's, passivant's or step's energy was checked. r²SCAN's anharmonic X–H stretches were on average 2.6% from 12 measured ones, some of them on free surfaces. That failed our check, as it did no better between like cases than predicting no change. Against 10 measured levels of dangling bonds at Si and SiC under SiO₂, HSE06 was 0.58 eV off on average (28% of the gap). That failed our check, as it did no better between like cases than predicting no change. On Si its +1/0 levels were on average 0.31 eV too low (28%), and its 0/−1 levels 0.13 eV too high (12%). On SiC those of a C adatom over a second-layer C, which may not be the measured centre, were 2.01 eV too high (62%). Against 46 measured levels of main-group defects in bulk crystals, placed in the middle of such stacks' channels, HSE06 gave a value for 43, and was 0.13 eV off on average (7% of the gap). That missed our marks, but beat predicting no change between like cases. Against 24 measured levels of transition metals placed likewise, HSE06 was 0.18 eV off on average (13% of the gap). That passed our check. Against 9 measured levels in insulators, which are less surely assigned, HSE06 gave a value for 7, and was 0.54 eV off on average (8% of the insulator's calculated gap), mostly too low. That missed our marks, but beat predicting no change between like cases. Against 36 measured valence offsets at insulators, HSE06 was 0.73 eV off on average (36% of their size), mostly too low. That missed our marks, but beat predicting no change between like cases. HSE06's isotropic hyperfine couplings were a median of 22% from 9 measured ones. That missed our marks, but beat predicting no change between like cases. A 4×4 k-mesh moved r²SCAN's formation energies of seven defects by up to 0.03 eV (about 1%) in a stack on Si that is 12 Å wide, and a Si vacancy's by 0.18 eV (about 5%) in one of 11 Å. The search for forms had one round unless the method says two, and it can miss a lower one, above all in a glass. After one round, a harder search put some charge over 0.1 eV lower in r²SCAN in 18 of 70 random defects, by 0.55 eV on average (19% of those formation energies) and up to 1.3. After two, a third round did so in 8 of 50 others, by 0.47 eV on average (23% of those formation energies) and up to 1.0. A state with fewer than two unpaired electrons had our DFT code's light search for lower electronic states, and its standard one lowered none of 180 such states. In 139 defects, VASP's r²SCAN levels on the same structures differed by 0.02 eV on average (0.8% of the first layer's HSE06 gap). In 73 cases drawn at random, a wider search from another seed found a passivated form over 0.1 eV lower in r²SCAN for 21, by up to 3.44 eV (74% of its binding energy). In 69 cases, VASP's r²SCAN binding energy on the same structures differed by 0.03 eV on average (0.5%).", "notes": ["Bare: At a level outside the gap of bixbyite In₂O₃, one of the two charges would in time give its carrier to those bands. It stays at the defect here, since this thin cell's gap is wider or its own atoms hold it.", "With the passivant: Other charges were tried only in r²SCAN, which gave none that HSE06 took up. This cell can't show a shallow level."], "conventions": "Edges, levels and orbitals count from each functional's own valence edge of bixbyite In₂O₃, where that layer comes nearest to the bare defect. A built-in field makes that edge vary with depth, which moves any energy that changes the charge. A binding energy is what it takes to remove the passivant, and a reaction energy is negative where passivation gives energy off. An energy at an edge or at mid-gap has the Fermi level there in bixbyite In₂O₃, and each defect in its lowest held charge. Atoms keep their numbers in the clean stack, added ones follow those, and z runs across the layers. Each near atom is at its periodic image nearest the defect, so a bond may cross the cell's edge. An IAO charge is an atom's charge in our DFT code's intrinsic atomic orbitals.", "band_edges_eV": {"HSE06": {"bixbyite In₂O₃": {"valence": 0.0, "conduction": 2.6}, "amorphous Al₂O₃": {"valence": -0.1, "conduction": 5.34}}, "HISS": {"bixbyite In₂O₃": {"valence": 0.0, "conduction": 3.55}, "amorphous Al₂O₃": {"valence": -0.18, "conduction": 6.33}}, "TASK": {"bixbyite In₂O₃": {"valence": 0.0, "conduction": 2.67}, "amorphous Al₂O₃": {"valence": -0.06, "conduction": 6.06}}, "r²SCAN": {"bixbyite In₂O₃": {"valence": 0.0, "conduction": 1.67}, "amorphous Al₂O₃": {"valence": 0.02, "conduction": 4.39}}, "G₀W₀ from HSE06, in the bulk crystal, on HSE06's scale, with no like correction to the defect's levels": {"known_error": "G₀W₀'s edges aren't shown to be better than the hybrids'.", "bixbyite In₂O₃": {"valence": -0.86, "conduction": 2.54}}}, "binding_energy_eV": {"against a free Cl atom": {"with both in charge +1": {"HSE06": 2.75, "HISS": 3.1, "r²SCAN": 3.01}, "at mid-gap": {"HSE06": 1.4, "HISS": 1.52, "r²SCAN": 1.96}, "at the conduction edge": {"HSE06": 2.7, "HISS": 2.93, "r²SCAN": 2.79}}}, "effect on the gap of bixbyite In₂O₃": {"bare, it has the charge +2 across the gap, as a fixed charge or an ionised donor; with the passivant, it has the charge +1 across the gap, as a fixed charge or an ionised donor": ["HSE06", "r²SCAN"], "bare, it has a deep level in the gap; with the passivant, it has the charge +1 across the gap, as a fixed charge or an ionised donor": ["HISS"]}, "lowest_held_charges_as_the_Fermi_level_rises_through_that_gap": {"bare": {"HSE06": ["+2"], "HISS": ["+2", "+1", "0"], "TASK": ["+2", "0"], "r²SCAN": ["+2"]}, "passivated": {"HSE06": ["+1"], "HISS": ["+1"], "r²SCAN": ["+1"]}}, "charge_transition_levels_eV": {"bare": {"+2/+1": {"HSE06": 2.66, "HISS": 3.35, "TASK": 2.3, "r²SCAN": 1.89}, "+1/0": {"HSE06": 2.72, "HISS": 3.38, "TASK": 2.22, "r²SCAN": 1.94}}, "passivated": "No deep level was found."}, "agreement_of_the_functionals": {"spread_of_the_binding_energy_at_mid-gap": "0.56 eV, or 40% of HSE06's binding energy", "all_give_the_reaction_with_the_elements_one_sign": true, "all_give_one_effect_on_the_gap": false}, "bare_at_mid-gap_in_HSE06": [{"charge": "+2", "net_spin_moment_mu_B": 0, "atoms": [{"atom": "In27", "bonds_angstrom": {"O68": 2.077, "O71": 2.096, "O50": 2.122, "O84": 2.161, "O57": 2.195}, "iao_charge": 1.2, "iao_charge_in_the_clean_stack": 1.23}, {"atom": "In22", "bonds_angstrom": {"O77": 2.071, "O75": 2.097, "O58": 2.152, "O52": 2.153, "O63": 2.156}, "iao_charge": 1.22, "iao_charge_in_the_clean_stack": 1.22}, {"atom": "In26", "bonds_angstrom": {"O69": 2.081, "O70": 2.093, "O54": 2.103, "O60": 2.154, "O58": 2.194}, "iao_charge": 1.22, "iao_charge_in_the_clean_stack": 1.23}, {"atom": "In19", "bonds_angstrom": {"O61": 2.053, "O75": 2.109, "O60": 2.109, "O50": 2.132, "O78": 2.195}, "iao_charge": 1.21, "iao_charge_in_the_clean_stack": 1.22}, {"atom": "Al128", "bonds_angstrom": {"O221": 1.751, "O213": 1.788, "O196": 1.807, "O228": 1.82}, "bond_angles_degrees": [94.6, 95.4, 101.5, 105.3, 126.8, 137.2], "iao_charge": 1.36, "iao_charge_in_the_clean_stack": 1.32}, {"atom": "O204", "bonds_angstrom": {"Al150": 1.799, "Al157": 1.892, "Al139": 2.011}, "bond_angles_degrees": [91.7, 96.8, 164.3], "iao_charge_in_the_clean_stack": -0.88}, {"atom": "Al133", "bonds_angstrom": {"O180": 1.875, "O217": 1.878, "O210": 1.913, "O165": 1.968, "O221": 1.971, "O230": 2.19}, "iao_charge": 1.33, "iao_charge_in_the_clean_stack": 1.32}, {"atom": "O196", "bonds_angstrom": {"Al158": 1.772, "Al128": 1.807, "Al150": 2.06}, "bond_angles_degrees": [98.8, 118.3, 142.9], "iao_charge": -0.88, "iao_charge_in_the_clean_stack": -0.88}], "distances_across_the_defect_angstrom": {"In22–In19": 3.61, "In27–In19": 3.66, "In26–In19": 3.7, "In22–In26": 3.77, "In27–In22": 4.27, "In27–In26": 4.3}, "new_bonds_angstrom": {"Al133–O230": 2.19, "Al139–O204": 2.01}, "broken_bonds_angstrom": {"Al128–O204": 2.77, "Al133–O196": 2.9}, "largest_move_of_a_host_atom_angstrom": {"within 5 Å": 0.28, "beyond": 0.57}, "localised_orbitals": [{"eV": 2.81, "spin": "both", "filling": 0.0, "share_on_the_near_atoms": 0.41, "largest_shares": {"In27": 0.05, "In22": 0.04, "In26": 0.04, "O50": 0.03}}], "included_correction_for_periodic_images_eV": 0.19}], "passivated_in_HSE06": [{"charge": "+1", "net_spin_moment_mu_B": 0, "atoms": [{"atom": "Cl231", "bonds_angstrom": {"In27": 2.405, "In22": 2.516, "In26": 2.533, "In19": 2.664}, "bond_angles_degrees": [88.2, 90.2, 94.1, 96.4, 130.7, 132.8], "iao_charge": -0.07}, {"atom": "Al128", "bonds_angstrom": {"O221": 1.756, "O213": 1.789, "O196": 1.81, "O228": 1.82}, "bond_angles_degrees": [93.9, 95.0, 101.4, 105.5, 126.0, 138.7], "iao_charge": 1.36, "iao_charge_in_the_clean_stack": 1.32}, {"atom": "O204", "bonds_angstrom": {"Al150": 1.796, "Al157": 1.896, "Al139": 2.02}, "bond_angles_degrees": [91.8, 96.5, 162.9], "iao_charge_in_the_clean_stack": -0.88}, {"atom": "Al133", "bonds_angstrom": {"O180": 1.87, "O217": 1.877, "O210": 1.913, "O221": 1.967, "O165": 1.972, "O230": 2.208}, "iao_charge": 1.33, "iao_charge_in_the_clean_stack": 1.32}, {"atom": "O196", "bonds_angstrom": {"Al158": 1.767, "Al128": 1.81, "Al150": 2.059}, "bond_angles_degrees": [98.0, 118.2, 143.8], "iao_charge_in_the_clean_stack": -0.88}], "new_bonds_angstrom": {"In19–Cl231": 2.66, "In22–Cl231": 2.52, "In26–Cl231": 2.53, "In27–Cl231": 2.4, "Al133–O230": 2.21, "Al139–O204": 2.02}, "broken_bonds_angstrom": {"Al128–O204": 2.71, "Al133–O196": 2.89}, "largest_move_of_a_host_atom_angstrom": {"within 5 Å": 0.38, "beyond": 0.52}, "included_correction_for_periodic_images_eV": 0.03, "near_atoms_angstrom": {"Cl231": [0.0, 0.0, 0.0], "In27": [1.98, 1.04], "In22": [-1.43, -0.79, -1.91], "In26": [-1.43, 2.0, 0.61], "In19": [1.35, 1.49, -1.74], "O68": [0.23, -1.78, 2.09], "O58": [-2.66, 0.62, -0.73], "O50": [2.86, 0.64, -0.34], "O60": [0.14, 2.91, -0.7], "O75": [-0.26, -2.96], "O69": [-2.21, 0.69, 2.07], "O52": [-2.21, -2.19, -0.39], "O57": [2.46, -2.14, -0.69], "O63": [0.14, -2.15, -2.65], "In30": [-3.4, -0.77, 0.83], "O84": [2.56, 0.58, 2.46], "O70": [-0.27, 2.95, 2.07], "Al139": [-1.5, 1.29, -9.46], "O180": [-0.86, 2.75, 9.7], "O204": [1.0, -11.42], "Al157": [-2.01, -0.67, -11.57], "Al133": [-0.12, 2.94, 11.41], "O210": [11.8], "Al158": [-2.79, 0.11, 11.58], "O230": [2.08, 3.04, 11.34], "O217": [0.3, 4.73, 11.04], "O228": [-1.53, 3.83, -11.72], "O221": [-1.7, 3.78, 12.22], "O196": [-2.07, 1.25, 12.71], "Al150": [-0.27, 0.75, -12.99], "O213": [-4.04, 2.7, -12.53], "Al128": [-2.33, 2.83, -13.01], "O165": [0.48, 2.88, -13.28]}}], "higher_forms_with_the_passivant": {"charge +1": {"r²SCAN": [{"eV_higher": 0.04, "net_spin_moment_mu_B": 0, "new_bonds_angstrom": {"In19–Cl231": 2.66, "In22–Cl231": 2.52, "In26–Cl231": 2.54, "In27–Cl231": 2.41}}]}}, "charges_tried_and_not_held_with_the_passivant": {"r²SCAN": {"+3": "an electron lay in the stack's own empty states and a hole lay in the stack's own filled states, wholly or in part", "+2": "the charge or a change of bonds went elsewhere in the stack", "0": "an electron lay in the stack's own empty states, wholly or in part"}}, "run_times": ["r²SCAN relaxation in our DFT code, 21 runs (229 to 230 atoms): 53 to 722 s each on 16 vCPUs (AMD EPYC, AMD EPYC 9755, Intel Xeon, Intel Xeon 6975P-C).", "search of the defect's forms with the learned potential PET-MAD, 4 runs (229 to 230 atoms): 102 to 167 s each on 16 vCPUs (AMD EPYC, Intel Xeon).", "r²SCAN single point with a search for lower states in our DFT code, 6 runs (229 to 230 atoms): 81 to 297 s each on 16 vCPUs (AMD EPYC, Intel Xeon).", "r²SCAN rough single points on the proposed forms in our DFT code, 7 runs (229 to 230 atoms): 42 to 189 s each on 16 vCPUs (AMD EPYC, Intel Xeon).", "relaxations with a learned potential, and not DFT, 8 runs (229 to 230 atoms): 6 to 9 s each on one shared H100.", "HSE06 relaxation in our DFT code, 5 runs (229 to 230 atoms): 175 to 1,157 s each on 16 vCPUs (AMD EPYC, Intel Xeon).", "HSE06 single point with a search for lower states in our DFT code, 5 runs (229 to 230 atoms): 371 to 773 s each on 32 vCPUs (AMD EPYC, Intel Xeon).", "HISS single point with a search for lower states in our DFT code, 5 runs (229 to 230 atoms): 462 to 1,270 s each on 32 vCPUs (AMD EPYC, AMD EPYC 9755).", "TASK single point with a search for lower states in our DFT code, 4 runs (229 to 230 atoms): 94 to 510 s each on 16 vCPUs (AMD EPYC, Intel Xeon, Intel Xeon 6975P-C)."]}